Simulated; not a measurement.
{"formula": "Ca2Fe2Ni15", "space_group": "R-3m", "property": "Bader charges", "method": {"name": "r²SCAN, with Bader's analysis of the density", "program": "our DFT code", "known_error": "In our tests on over 100 crystals, our DFT code's and VASP's mean charges of an element differed by 0.01 e in the median, and by about 0.3 e at most, in perchlorates, where our DFT code's match a calculation with all the electrons."}, "notes": ["Sites are numbered by element in the order of the structure's list, and are given only where an element's atoms differ by 0.05 e or more.", "A Bader charge is not an oxidation state: in a salt it's usually smaller, and in an alloy it also counts how the atoms share the space.", "Our own script averages the atoms' charges, and gives any maximum of the density on a bond between two like atoms of a non-metal or metalloid to those atoms.", "Electrons between the atoms, as in an electride, count as an atom's unless the density has a maximum there.", "The remaining notes are on the crystal's structure and ground state.", "r²SCAN puts the magnetic metals Cr, Fe and Co too low in energy beside many of their compounds, so one that has been made can seem unstable, most of all where that element is among its competing phases.", "r²SCAN can give a metal moments that are too large, or that the real one lacks, and can choose the wrong order."], "values": {"mean_charges_e": {"Ca": 1.36, "Fe": 0.46, "Ni": -0.24}, "charges_of_unlike_sites_e": {"Ni1": -0.27, "Ni2": -0.19, "Ni3": -0.28}, "mean_basin_volumes_Å3": {"Ca": 12.2, "Fe": 11.2, "Ni": 12.7}}, "structure": {"cell": {"a": 8.271, "c": 12.027}, "sites": [["Ca", "6c", 0, 0, 0.3456], ["Fe", "6c", 0, 0, 0.0954], ["Ni", "9d", 0.5, 0, 0.5], ["Ni", "18f", 0.2932, 0, 0], ["Ni", "18h", 0.1638, 0.8362, 0.1775]], "relaxed_in": "r²SCAN", "starting_structure": "a calculated one from the Alexandria database"}, "ground_state": {"method": "r²SCAN", "program": "our DFT code", "energy_above_hull_meV_per_atom": 38, "magnetic_order": "ferromagnetic"}, "run_times": {"this_property": ["Our DFT code, r²SCAN single point with Bader charges (19 atoms, 400 k-points, spin-polarised): 2.6 min on 16 vCPUs (Intel Xeon)."]}}